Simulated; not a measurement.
{"formula": "RbGe2N3", "space_group": "Cmc2_1", "property": "relaxed structure and formation energy", "method": {"name": "r²SCAN", "program": "dft", "known_error": "On compounds other than oxides and halides in our tests, it missed measured formation enthalpies by 0.06 eV per atom and volumes by 1.6% on average. Its competing phases and elements may have used any of our builds. Put on one zero, their energies agreed within 0.13 meV per atom in nine of ten, but about one magnetic run in fifty ended in another state."}, "notes": ["A learned potential took the relaxation's first steps, and DFT finished it. No distortion of lower symmetry was looked for, except any that an order of spins or orbitals brings, so the crystal may be unstable against one.", "The hull is built from a list of measured and predicted phases of these elements, in the same method. Most of those were relaxed by a learned potential and then loosely by DFT, which in a few left the potential's cell as it was.", "A label such as N1 counts that element's sites, in the structure's order.", "The formation energy is relative to bcc Rb, diamond Ge and N₂ molecules.", "Our list of phases has no other structure of this formula, so none was compared.", "The relaxed crystal is itself among the listed phases, one from the Materials Project.", "One of its competing phases is an azide, and r²SCAN makes azides too stable beside N₂. In our tests without dispersion, 11 metal azides all came out below their measured formation enthalpies (Gray and Waddington, 1956, Proc. R. Soc. Lond. A 235, 106), by 0.5 to 1.1 eV for each N₃ group. So an azide can seem stable though the real one would release energy by giving off N₂.", "The gap in r²SCAN is typically 20 to 30% too narrow, by our tests."], "structure": {"cell": {"a": 10.056, "b": 6.013, "c": 5.324}, "sites": [["Rb", "4a", 0, 0.1508, 0], ["Ge", "8b", 0.1745, 0.3606, 0.4897], ["N", "4a", 0, 0.3215, 0.509], ["N", "8b", 0.2415, 0.3833, 0.1575]], "relaxed_in": "r²SCAN", "before_relaxation": {"source": "a calculated one from the Alexandria database", "space_group": "Cmc2_1", "cell": {"a": 10.154, "b": 6.084, "c": 5.384}, "sites": [["Rb", "4a", 0, 0.1519, 0], ["Ge", "8b", 0.1739, 0.3604, 0.4876], ["N", "4a", 0, 0.3163, 0.5104], ["N", "8b", 0.2409, 0.3833, 0.155]]}}, "values": {"formation_energy_eV_per_atom": -0.185, "energy_above_hull_meV_per_atom": 7, "cohesive_energy_eV_per_atom": 4.0, "band_gap_eV": 1.8, "gap_is_direct": true, "least_direct_gap_eV": 1.8, "density_g_per_cm3": 5.63, "volume_Å3_per_atom": 13.41, "magnetic_order": "none", "dimensions_of_bonding": 3, "is_polar": true, "nearest_neighbours_Å": {"Ge–N": 1.77, "Rb–N": 2.81}, "neighbours": {"Rb": "10 N at 2.81 to 3.18 Å", "Ge": "4 N (1 at 1.77, 2 at 1.90 and 1 at 1.91 Å) [GeN₄ tetrahedron, angles 104 to 116°]", "N1": "2 Ge at 1.77 Å (163° apart) and 4 Rb at 2.81 to 3.17 Å", "N2": "3 Ge (2 at 1.90 and 1 at 1.91 Å) and 3 Rb (1 at 2.92, 1 at 3.17 and 1 at 3.18 Å)"}, "shortest_distances_of_other_pairs_Å": {"Ge–Ge": 3.15, "Rb–Rb": 3.22, "Rb–Ge": 3.27}, "lowest_mixture_of_other_formulas": [{"formula": "Ge3N4", "space_group": "P6_3/m", "share_of_atoms": 0.538, "formation_energy_eV_per_atom": -0.164, "structure_is_from": "the Materials Project"}, {"formula": "RbN3", "space_group": "I4/mcm", "share_of_atoms": 0.256, "formation_energy_eV_per_atom": -0.183, "structure_is_from": "the Materials Project"}, {"formula": "RbGe", "space_group": "P-43n", "share_of_atoms": 0.205, "formation_energy_eV_per_atom": -0.277, "structure_is_from": "the Materials Project"}], "energy_above_that_mixture_meV_per_atom": 7}, "notes_on_the_results": {"notes": ["Through its 4 N, Ge shares corners with 7 Ge (Ge–N–Ge 112 to 163°). That count leaves out Rb.", "No moments survive from a start with parallel spins.", "The band gap is direct, at Γ."]}, "run_times": {"relaxation_and_ground_state": ["The learned potential PET-MAD, first guess at the structure, which DFT may not use (12 atoms): 14 s on 4 vCPUs (AMD EPYC).", "r²SCAN single point, 2 runs (12 atoms): 16 s (72 k-points, spin-polarised) and 17 s (240 k-points) on 4 vCPUs (Intel Xeon).", "r²SCAN relaxation (12 atoms, 72 k-points, 5 steps): 14 s on 4 vCPUs (Intel Xeon).", "r²SCAN single point with band energies, 2 runs (12 atoms, 72 k-points): 8 s (bands at 4 k-points) and 18 s (bands at 76 k-points) on 4 vCPUs (Intel Xeon).", "Together these used 5.8 vCPU-minutes."]}}